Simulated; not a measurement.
{"formula": "YAlF6", "space_group": "Fm-3m", "property": "point defect", "of": {"defect": "Y on Al's site"}, "method": {"name": "r²SCAN supercell at one k-point, searched from several starting structures in PBEsol, corrected for its size, and set against HSE06's band edges", "program": "VASP 6.6.1, with our DFT code for the band edges and the permittivity, and pydefect 0.10.1 for the correction"}, "notes": ["An electron that might trap itself beside it wasn't sought. Only the nearest neighbours are listed, so longer bonds may be left out.", "The remaining notes are on the crystal's structure and ground state.", "The gap of a halide in r²SCAN is typically 25 to 35% too narrow, by our tests."], "caution": "Some of these results are doubtful; see the notes after them.", "values": {"stable_charges": null, "transition_levels": null, "formation_energy_with_fermi_level_at_valence_band_top_eV": null, "formation_energy_with_fermi_level_in_mid_gap_eV": null}, "structure": {"cell": {"a": 7.949}, "sites": [["Y", "4a", 0, 0, 0], ["Al", "4b", 0.5, 0.5, 0.5], ["F", "24e", 0.273, 0, 0]], "relaxed_in": "r²SCAN", "starting_structure": "a calculated one from the Alexandria database"}, "ground_state": {"method": "r²SCAN", "program": "our DFT code", "energy_above_hull_meV_per_atom": 43, "magnetic_order": "none"}, "notes_on_the_results": {"notes": ["Charges from +2 to −4 were calculated, in a supercell of 48 atoms whose images lie 9.7 Å apart. There, at one mean-value k-point, away from Γ, VASP relaxed 22 defect structures with PBEsol, and then, with r²SCAN, the best at each charge that the defect held. A relaxation stops, often at its first step in the second functional, once it is predicted to gain under 4 meV more in the first or 8 meV in the second, and that gain is counted. One that runs out of steps may have up to 50 meV left. The size correction (after Kumagai and Oba) uses a static permittivity of 5.1.", "The band edges are HSE06's, by our DFT code, 9.6 eV apart. Aligned by the mean electrostatic potential, HSE06's valence-band top lies 1.11 eV below r²SCAN's, and its conduction-band bottom 0.27 eV above r²SCAN's, whose gap is 8.18 eV with the supercell's settings. Unless it is said below, a deep level stays put while those edges move, so its depth changes by that edge's shift.", "The defect's levels aren't settled, since at a charge of +2 and 0 the whole cell rearranged. Started from the same rearrangement, the perfect supercell gains nothing that matters in PBEsol, so the rearrangement is the defect's own, and reaches too far for this cell.", "The study goes on without counting those runs of the defect, so none of the numbers below is settled. That leaves no calculated state at a charge of +2 and 0, though one there may be stable. It may lie far lower, so any formation energy below may be far too high, and any charge beyond those that were calculated is a guess. As the Fermi level rises through the gap, the defect's charge goes from 0 to −1. (0/−1) isn't settled: at a charge of 0, a state that holds its hole may be missing. It isn't known whether the defect can turn positive.", "At a charge of −1, with one unpaired electron and 89% of the atoms' spin on two Y, it has 6 F at 2.16 to 2.25 Å, where Al had 6 F at 1.80 Å, and lies 0.3 Å off the site, and one F atom has moved 1.4 Å off its site.", "Formation energy, not settled: 5.60 eV with the Fermi level in mid-gap (10.13 eV or less at the valence-band top and 0.82 eV at the conduction-band bottom), under the conditions of growth that favour the defect most, with chemical potentials, counted from the elements at 0 K, of −2.46 eV for Y and 0.00 eV for Al, in equilibrium with solid AlF₃ from the Materials Project and solid YF₃ from the Materials Project. These energies put the crystal 43 meV per atom above its competing phases of other formulas, so it is taken as level with them, which narrows the chemical potentials' range or fixes them.", "At a charge of +2, 0, −1, −2 and −4 at least one starting structure didn't settle, or rearranged the whole cell, and is left out.", "These further numbers aren't settled. A state at a charge of 0 isn't counted, since the whole cell rearranged. If it is counted, then by r²SCAN's own states, at 0, −1, −2, −3 and −4, (0/−1) lies 0.50 eV below the conduction-band bottom. The formation energy in mid-gap is then 1.32 eV, under the conditions of growth that favour the defect most."], "on_the_method": {"known_error": "This sort of defect wasn't checked systematically, but donors' levels deeper than 0.1 eV were 0.4 eV from measured ones on average, and anion vacancies' 0.6 eV; formation energies were 0.5 eV off for Schottky and Frenkel pairs, nearly all in halides, and a like calculation of neutral oxygen vacancies was 0.8 eV off."}}, "run_times": {"this_property": ["Our DFT code, r²SCAN single point (8 atoms, 4×4×4 k-mesh): 6 s on 4 vCPUs (Intel Xeon).", "Our DFT code, HSE06 single point (8 atoms, 4×4×4 k-mesh): 13 s on 16 vCPUs (Intel Xeon).", "Our DFT code, r²SCAN single point with band energies (8 atoms, 5×5×5 k-mesh, bands at 4 k-points): 6 s on 4 vCPUs (Intel Xeon).", "Our DFT code, r²SCAN DFPT Γ-point phonons, permittivity and Born charges with their ground state (8 atoms, 4×4×4 k-mesh, further k-points of its own for the field's response): 30 s on 4 vCPUs (Intel Xeon).", "pydefect, finite-size charge corrections, 23 runs: 1 to 3 s each on 4 vCPUs (AMD EPYC), summing to 48 s.", "Its runs, timed or not, include those on the perfect crystal, and any on an element, but not those behind its hull of competing phases."]}}